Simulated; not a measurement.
{"property": "adsorption energy", "adsorbate": "H2S", "adsorbate_name": "hydrogen sulfide", "adsorbate_formula": "H2S", "surface": "bare Al(111)", "series": ["Adsorption of the hydrides of Si, P, S and Cl on bare Al(111), changing the element", "Adsorption of H2S on the close-packed faces of bare metals, changing the metal"], "definition": "The energy of the slab with one adsorbate, less those of the relaxed clean slab and the free adsorbate, so that a negative one means binding. It has no zero-point, thermal or spin–orbit term.", "method": "Plane-wave PAW DFT, with a dipole correction and Gaussian smearing of 0.2 eV, extrapolated to none. r²SCAN+rVV10 relaxed the slabs at a cutoff of 570 eV with a shifted 2×2 mesh, and their energies are single points with a Γ-centred 3×3 mesh. rev-vdW-DF2 and vdW-DF2 each relaxed the lowest structure and its references again, with no search of its own (so a looser form may be lower in it) and with the slab scaled to its own lattice, at 510 eV (570 for vdW-DF2). The free adsorbate is in a box, at Γ with 0.01 eV of smearing. The DFT code's cutoffs are the middle of a smooth edge, and its single points have its search for lower electronic states. The slab's runs have no spin.", "slab": "The slab was cut from the bulk crystal, with 4 atomic layers. The lowest 2 are held at the bulk's places. Its cell has 64 Al, and one adsorbate on one side, which is 0.91 per nm².", "search": "The learned potential PET-MAD with D3 and another learned potential proposed poses from 208 starts and 24 further moves. DFT took a few steps in 10 trials, and went on to relax 4. The search was for the whole molecule, and didn't look for its reactions, whose products may lie much lower. Starts were put in contact, so a barrier may lie between the gas and a structure here.", "known_errors": "Against 16 measured energies of NH₃ and small organic molecules on Cu, Ag, Au and Pt, r²SCAN+rVV10 failed our check. It missed them by 0.22 eV on average (31% of their mean), always binding too strongly, and changes between like cases by 0.22 eV (42%). The other methods' errors in the energies were 11% in rev-vdW-DF2, 34% in vdW-DF2 and 55% in RPBE (4 cases). Against the RPA on its own structures, on Cu, Ru, Mo and TiN, r²SCAN+rVV10 bound molecules more strongly by 0.42 eV on average (44%, in 38 cases), and atoms and radicals by 0.45 eV (12%, in 17). rev-vdW-DF2 did so by 21% and 13%. In 70 random cases, two searches that were at least as thorough as this one differed by over 0.05 eV in five (by up to 1.2 eV, or about 50%), and in a sixth only one of them found a minimum with the molecule whole. So a lower structure is missed in a few per cent or more. In 25 cases, 1.3 to 2 times the area moved the energy by 0.02 eV on average (1%), and 0.19 at most. On ten metallic faces two more held layers moved CO's and O's energies by 0.06 eV on average (2%), and by 0.13 at most.", "adsorption_energy_eV": {"r²SCAN+rVV10": -0.29, "rev-vdW-DF2": -0.3, "vdW-DF2": -0.2}, "agreement": "The 3 functionals agree on the sign. They span 0.10 eV, or 34% of r²SCAN+rVV10's value.", "in_r²SCAN+rVV10": {"geometry": {"about": "A bond here is a distance within 0.4 Å of the sum of two covalent radii, or 0.3 Å with H, and a partial one within about 0.7 Å.", "binding": "Its S is near enough to the surface's Al for a long or partial bond.", "bonds_to_the_surface": {"adsorbate S (which had bonds to 2 H) to surface Al": {"ang": [2.75], "bond_index_ICOBI": [0.32]}}, "height_of_its_lowest_S_over_the_outermost_Al_ang": 2.85, "its_most_changed_bonds_free_and_adsorbed_ang": {"S–H": [[1.341, 1.348], [1.341, 1.347]]}, "angles_free_and_adsorbed_deg": {"at its bonded S": [[91.9], [92.3]]}, "largest_move_in_the_slab_but_for_H_ang": {"Al": 0.09}, "shortest_distance_to_its_periodic_images_ang": 9.34}, "parts_of_the_energy_eV": {"straining_the_slab": 0.02, "straining_the_adsorbate": 0.0, "joining_the_two_in_those_shapes": -0.31}, "rVV10's_term_within_the_whole_eV": -0.13, "bader_charges_e": {"warning": "Some basins in these runs were ill defined or lay off the nuclei, so these charges are less sure than usual.", "net_on_the_adsorbate's_atoms": -0.04, "at_its_closest_bonds_before_and_after": {"adsorbate S (which had bonds to 2 H)": [0.06, -0.06], "surface Al": [0.01, 0.29]}}, "dipole_of_the_free_adsorbate_debye": 1.01, "work_function_clean_and_covered_eV": [4.17, 3.72], "vibrations": {"about": "Harmonic and unscaled. The slab is fixed. Modes against the surface are rough, and those under 100 cm⁻¹ aren't listed.", "free_per_cm": [2717, 2702, 1202], "adsorbed_per_cm": [2639, 2624, 1169, 352, 339], "change_of_zero_point_energy_on_adsorption_eV": 0.05}, "structure": {"about": "In Å, from the slab's nearest atom, with z along the outward normal.", "cell_ang": [[11.281, 0.0, 0.0], [-5.641, 9.77, 0.0], [0.0, 0.0, 24.0]], "adsorbate": ["S 0.09 0.06 2.75", "H -0.22 -1.24 2.95", "H -1.18 0.45 2.94"], "nearest_atoms_of_the_slab": ["Al 0.00 0.00 0.00", "Al -2.83 0.00 -0.12", "Al -1.42 -2.45 -0.14", "Al -1.41 2.45 -0.11", "Al 1.42 -2.45 -0.11", "Al 2.83 -0.01 -0.11", "Al 1.41 2.45 -0.13", "Al -4.23 2.44 -0.08", "Al 0.00 -4.89 -0.09", "Al -4.24 -2.44 -0.10"]}}, "as_the_other_functionals_relaxed_it": {"rev-vdW-DF2": {"lattice_longer_by_percent": 1.3, "distance_from_its_S_to_Al_ang": 2.78}, "vdW-DF2": {"lattice_longer_by_percent": 2.6, "binding": "No atom of it is within bonding distance of the surface, and it has no ordinary hydrogen bond.", "distance_from_its_S_to_Al_ang": 3.65}}, "orbital_levels_from_the_vacuum_eV": {"about": "An empty level within 1.2 eV of the vacuum is left out.", "r²SCAN+rVV10": {"free_adsorbate": {"highest_filled": -6.54}}}, "runs_below": "They are those on the slab with its adsorbate, and any that ran out of memory. The references' had like inputs, and are left out with their warnings. The first steps were stopped after six on purpose, which the DFT code can call a failure.", "run_times": ["relaxations with a learned potential, and not DFT (67 atoms): 16 s on one shared H100.", "search for poses with the learned potential PET-MAD-S 1.6.0 and D3 (67 atoms): 459 s on 16 vCPUs (Intel Xeon).", "r²SCAN+rVV10 first steps from several poses in the DFT code, 3 runs (67 atoms): 132 to 291 s each on 8 vCPUs (AMD EPYC).", "r²SCAN+rVV10 relaxation, 4 runs (67 atoms): 27 to 78 s each on 8 vCPUs (AMD EPYC).", "r²SCAN+rVV10 forces at displaced structures, for vibrations, in the DFT code (67 atoms): 384 s on 8 vCPUs (AMD EPYC).", "r²SCAN+rVV10 single point, 2 runs (67 atoms): 34 to 94 s each on 8 vCPUs (AMD EPYC).", "rev-vdW-DF2 relaxation (67 atoms): 65 s on 8 vCPUs (AMD EPYC).", "rev-vdW-DF2 single point (67 atoms): 39 s on 8 vCPUs (AMD EPYC).", "vdW-DF2 relaxation (67 atoms): 141 s on 8 vCPUs (AMD EPYC).", "vdW-DF2 single point (67 atoms): 61 s on 8 vCPUs (AMD EPYC)."]}